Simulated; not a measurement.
{"formula": "Y2RuGe", "space_group": "P2_1/m", "property": "plasma frequency and Fermi velocity", "method": {"name": "r²SCAN", "program": "The DFT code and BoltzTraP2 26.3.1", "known_error": "In our tests on 28 metals, its plasma frequencies missed the measured ones by 13% in the median and were mostly too high, most of all in the magnets Fe and FeSn, at 1.7 and 2.6 times the measured."}, "notes": ["BoltzTraP2 interpolated the bands from 6617 irreducible k-points. The sums over the Fermi surface are at 300 K, without spin–orbit coupling. The plasma frequency is Drude's, unscreened. All electrons are taken to have one mean free path λ, which isn't calculated. Correlations that make electrons heavier are left out."], "values": {"plasma_frequency_eV": 1.83, "rms_fermi_velocity_1e5_m_per_s": 2.51, "resistivity_times_mean_free_path_1e-16_ohm_m2": 40.6, "lowest_plasma_frequency_eV": 1.37, "highest_plasma_frequency_eV": 2.15, "resistivity_times_mean_free_path_along_best_axis_1e-16_ohm_m2": 32.8, "resistivity_times_mean_free_path_along_worst_axis_1e-16_ohm_m2": 65.5}, "structure": {"cell": {"a": 6.019, "b": 3.68, "c": 8.454, "beta": 108.06}, "sites": [["Y", "2e", 0.2001, 0.25, 0.4175], ["Y", "2e", 0.7272, 0.25, 0.9439], ["Ru", "2e", 0.1183, 0.25, 0.7838], ["Ge", "2e", 0.6352, 0.25, 0.2838]], "relaxed_in": "r²SCAN", "starting_structure": "a calculated one from the Alexandria database"}, "ground_state": {"method": "r²SCAN", "program": "dft", "energy_above_hull_meV_per_atom": 70, "magnetic_order": "none"}, "notes_on_the_results": {"notes": ["The plasma frequency is 2.15 eV at 4° from [101], 1.88 along b and 1.37 at 16° from [10−1], with a root mean square of 1.83. On their own k-mesh, these sums have 0.45 states per eV and atom at the Fermi level.", "The resistivity times λ is 32.8 × 10⁻¹⁶ Ω m² at 4° from [101], 35.5 along b and 65.5 at 16° from [10−1], with a harmonic mean of 40.6."]}, "run_times": {"this_property": ["r²SCAN single point with band energies, 13 runs (8 atoms, 270 k-points): from 5 s (bands at 126 k-points) to 56 s (bands at 1,655 k-points) on 16 vCPUs, summing to 4.7 min.", "BoltzTraP2, band interpolation and Boltzmann transport, 4 runs (8 atoms, 6 bands): from 2 s (126 irreducible k-points) to 22 s (2,313 irreducible k-points) on 4 vCPUs (Intel Xeon), summing to 32 s.", "BoltzTraP2, band interpolation and Boltzmann transport (8 atoms, 6 bands, 6,617 irreducible k-points): 1.8 min on 32 vCPUs (Intel Xeon).", "Together these used 2.3 vCPU-hours."]}}